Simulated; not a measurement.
{"material": "amorphous Nb₃₅Al₇Te₅₈ oxide", "nominal_atomic_percent": {"Al": 2.23, "Nb": 11.15, "O": 68.15, "Te": 18.47}, "how_its_cells_were_made": "The learned potential PET-MAD-S 1.6 cooled 6 melts of about 102 atoms (starting temperature 3200 to 3600 K) at 70 to 78 K/ps, with its pressure corrected to DFT's, to 45% of their starting temperature, and then to 300 K in a few ps. VASP, in r²SCAN+rVV10 without spin, then relaxed each glass's atoms and volume at 0 K. Springs kept the hot anions from pairing. So fast a quench leaves more disorder than a real glass has, and the composition may really crystallise or unmix.", "cell": "Number 2 of 6. One cell's values scatter about the glass's.", "atoms_in_the_cell": {"Al": 3, "Nb": 11, "O": 70, "Te": 19}, "structure": {"method": "A learned potential's quench, last relaxed in r²SCAN+rVV10 by our DFT code.", "cubic_cell_side_angstrom": 11.711, "positions_angstrom": {"Al": [[9.13, 4.84, 1.31], [4.89, 3.99, 4.9], [1.58, 5.97, 2.01]], "Nb": [[4.13, 7.67, 0.68], [1.92, 1.11, 9.94], [5.13, 3.47, 8.42], [2.63, 4.98, 10.75], [1.92, 2.86, 3.48], [9.56, 7.07, 8.47], [4.99, 10.72, 4.83], [6.98, 2.46, 2.79], [9.98, 10.0, 8.23], [10.36, 1.43, 8.51], [4.43, 10.11, 9.79]], "O": [[4.09, 1.79, 8.28], [6.94, 7.53, 5.68], [10.14, 3.86, 0.27], [9.48, 5.71, 6.99], [3.42, 0.14, 10.44], [8.94, 5.92, 9.86], [8.13, 10.85, 8.33], [7.05, 4.11, 8.26], [3.13, 6.78, 1.9], [11.37, 6.94, 8.54], [6.83, 1.0, 1.25], [1.82, 3.01, 7.82], [1.84, 0.43, 8.07], [2.42, 2.78, 10.68], [8.12, 7.29, 3.36], [6.65, 10.84, 6.12], [4.62, 6.91, 7.26], [5.5, 11.04, 8.58], [5.14, 2.79, 2.18], [2.64, 5.15, 6.51], [0.84, 0.24, 11.19], [9.57, 8.65, 7.07], [4.43, 9.09, 2.1], [1.33, 5.23, 0.4], [5.89, 10.6, 11.39], [10.56, 11.65, 7.33], [4.07, 11.67, 6.2], [5.88, 7.12, 0.67], [2.56, 2.19, 1.73], [6.55, 5.21, 10.73], [1.36, 0.87, 3.97], [4.58, 5.71, 4.77], [9.56, 8.69, 9.61], [7.36, 7.15, 8.27], [8.3, 1.06, 6.11], [11.68, 2.07, 9.57], [0.7, 3.2, 5.11], [11.08, 10.86, 2.79], [8.67, 1.99, 9.0], [3.52, 9.39, 11.54], [8.71, 10.72, 0.4], [5.32, 8.47, 9.46], [0.52, 7.22, 2.65], [10.24, 1.18, 0.59], [8.6, 1.55, 3.48], [6.6, 9.74, 3.8], [10.21, 11.47, 9.89], [8.51, 6.35, 0.7], [6.08, 2.63, 10.09], [5.01, 3.61, 6.6], [6.46, 3.51, 4.24], [4.05, 4.63, 9.24], [3.52, 2.96, 4.39], [9.71, 3.98, 4.78], [1.89, 10.51, 1.81], [10.35, 6.83, 4.76], [3.87, 11.27, 3.41], [1.83, 4.63, 3.08], [0.21, 9.64, 8.43], [1.46, 5.19, 9.24], [10.66, 2.69, 7.02], [11.61, 2.75, 2.53], [3.97, 4.31, 0.35], [1.85, 7.68, 7.14], [7.89, 3.73, 1.84], [2.92, 9.61, 8.8], [10.17, 5.53, 2.51], [4.51, 9.0, 5.22], [6.33, 0.59, 4.05], [3.3, 6.73, 10.88]], "Te": [[6.07, 8.21, 7.51], [10.34, 7.34, 2.87], [8.86, 5.67, 5.25], [4.12, 2.47, 0.64], [7.69, 3.71, 9.99], [6.92, 0.34, 7.58], [6.4, 7.85, 3.87], [11.53, 2.68, 0.67], [8.08, 0.0, 4.52], [1.05, 4.65, 7.46], [3.36, 6.82, 5.79], [7.31, 0.11, 11.4], [7.42, 6.87, 10.99], [10.69, 2.42, 5.14], [1.42, 8.26, 8.84], [1.02, 10.78, 3.55], [2.88, 1.43, 6.84], [10.68, 11.12, 11.71], [3.78, 10.74, 1.49]]}}, "density": {"method": "The volume that VASP's r²SCAN+rVV10 gave after the learned potential's quench.", "known_error": "It was 4% from the measured density (root mean square) in 45 oxide glasses and dense films.", "g_per_cm3": 4.8}, "thermal_conductivity": {"method": "Calculated by the harmonic theory of Allen and Feldman, in r²SCAN+rVV10 without spin, by our plane-wave PAW DFT code. That relaxed the cell's atoms again at its volume, to 0.003 eV/Å, and found its force constants by perturbation theory, at 500 eV and Γ. They were interpolated to 4×4×4 wavevectors, with the long-ranged forces of the Born charges. A mode's diffusivity sums its couplings to the others by the heat flux, and we gave that sum's delta function a Gaussian's standard deviation of 0.97 meV, which is four spacings of the lower half of the modes. The modes have Bose–Einstein statistics, and the structure is frozen at every temperature. Anharmonicity, the long free paths of sound waves, any electrons' heat and a film's interfaces are left out.", "known_error": "It usually reads low, and it failed its check on films. For about 55 bulk oxide glasses at room temperature, it gave a median 0.8 of the measured value, and 0.65 to 1.1 for eight in ten. About a quarter of those were measured as diffusivities, which we multiplied by our own heat capacities. For 19 oxide and nitride films the median was 0.8 too, but that range was 0.5 to 1.6, and it predicted the changes between one laboratory's films no better than assuming none. In–Zn and In–Ga–Zn oxides read 0.45 to 0.75, and no oxide of Hf or Zr could be checked. Other temperatures are nearly unchecked, and the cold values can be much lower still, as Si₃N₄'s was at 100 K.", "at_300_k_w_per_m_k": 0.567, "along_x_y_and_z_at_300_k_w_per_m_k": [0.631, 0.53, 0.539], "by_temperature_w_per_m_k": {"100 K": 0.314, "150 K": 0.412, "200 K": 0.481, "250 K": 0.53, "300 K": 0.567, "400 K": 0.615, "500 K": 0.643, "600 K": 0.66}}, "dielectric_response": {"method": "Perturbation theory in r²SCAN+rVV10 by our DFT code, on a shifted 2×2×2 mesh, with the ions' part from the harmonic modes at Γ. One soft mode can dominate that part in a cell.", "known_error": "These weren't themselves checked against measurements. In 356 oxide cells both constants were a median 2% above those of a method in VASP, whose static constant erred by about 25% against measured oxides. That one was 1.6 to 1.8 times too high for five of nine films with much La or Zr, and only 0.4 to 0.6 of the four highest measured constants, those of Nb₂O₅, SrTa₂O₆, LaLuO₃ and a bismuth borate.", "electronic_dielectric_constant": 4.21, "static_dielectric_constant": 23.9, "mean_born_charges_e": {"Al": 3.49, "Nb": 6.04, "O": -2.26, "Te": 4.29}}, "run_times": ["r²SCAN+rVV10 relaxation, perturbation theory with a field and Allen–Feldman sums in our DFT code (103 atoms): 779 s on 16 vCPUs (AMD EPYC)."]}